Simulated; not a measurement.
{"formula": "NaClF2", "space_group": "R-3m", "property": "electric field gradients and quadrupole couplings", "method": {"name": "r²SCAN", "program": "dft", "known_error": "In our tests on 74 crystals, 83 quadrupole couplings of various elements lay typically 10% from the measured ones, and within 25% four times in five, though small ones can be far off."}, "notes": ["The gradients are for atoms at rest. Vzz is the tensor's principal value of largest size. A coupling is the size of eQVzz/h, for the isotope's tabulated quadrupole moment Q (Stone, IAEA, INDC(NDS)-0833, 2021).", "The remaining notes are on the crystal's structure and ground state.", "The gap of a halide in r²SCAN is typically 25 to 35% too narrow, by our tests."], "values": {"sites": {"Na": {"Vzz_1e21_V_per_m2": 1.04, "asymmetry": 0.0, "isotope": "23Na", "quadrupole_coupling_size_MHz": 2.63, "highest_NQR_line_MHz": 1.31}, "Cl": {"Vzz_1e21_V_per_m2": 78.1, "asymmetry": 0.0, "Vzz_axis": "along c (towards a neighbouring F)", "isotope": "35Cl", "quadrupole_coupling_size_MHz": 154, "highest_NQR_line_MHz": 77.1}, "F": {"Vzz_1e21_V_per_m2": 20.3, "asymmetry": 0.0}}}, "structure": {"cell": {"a": 3.684, "c": 17.119}, "sites": [["Na", "3a", 0, 0, 0], ["Cl", "3b", 0, 0, 0.5], ["F", "6c", 0, 0, 0.3899]], "relaxed_in": "r²SCAN", "starting_structure": "a calculated one from the Open Quantum Materials Database"}, "ground_state": {"method": "r²SCAN", "program": "dft", "energy_above_hull_meV_per_atom": 9, "magnetic_order": "none"}, "notes_on_the_results": {"notes": ["By Löwdin's projections, Cl's p orbital along the axis of Vzz holds 0.74 electrons, and the two across it 1.99 each on average. These counts move charge from anions to cations, so they compare only between sites with like neighbours, and to about 0.03 electron. In our tests such counts followed large changes of a gradient, but not always those of about 10%."]}, "run_times": {"this_property": ["r²SCAN single point with electric field gradients (4 atoms, 675 k-points): 2 s on 4 vCPUs (AMD EPYC).", "r²SCAN single point (4 atoms, 675 k-points): 3 s on 4 vCPUs (AMD EPYC).", "Together these used 20 vCPU-seconds."]}}